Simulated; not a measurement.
{"formula": "MgCd2ZnTe4", "space_group": "I-4", "property": "point defect", "of": {"defect": "Te vacancy"}, "method": {"name": "HSE06 supercell at one k-point, with the atoms held where r²SCAN+rVV10 left them after a search in PBEsol, and corrected for its size", "program": "VASP 6.6.1, with our DFT code for the band gap and the permittivities, and pydefect 0.10.1 for the correction", "known_error": "Seven anion vacancies' levels were 0.5 eV from measured ones on average."}, "notes": ["Charges from +2 to −2 were calculated, in a supercell of 48 atoms whose images lie 11.9 Å apart. There, at one mean-value k-point, away from Γ, VASP relaxed 14 defect structures with PBEsol, and then, with r²SCAN+rVV10, the best at each charge that the defect held. A relaxation stops, often at its first step in the second functional, once it is predicted to gain under 4 meV more in the first or 8 meV in the second, and that gain is counted. One that runs out of steps may have up to 50 meV left. The size correction (after Kumagai and Oba) uses a static permittivity of 9.5 to 9.6 by axis.", "Only the nearest neighbours are listed, so longer bonds may be left out.", "The remaining notes are on the crystal's structure and ground state.", "The gap in r²SCAN+rVV10 is typically 20 to 30% too narrow, by our tests.", "With spin–orbit coupling a gap in r²SCAN+rVV10 is usually too narrow, so it needn't be nearer the real one than the gap without."], "caution": "Some of these results are doubtful; see the notes after them.", "structure": {"cell": {"a": 6.387, "c": 12.766}, "sites": [["Mg", "2a", 0, 0, 0], ["Cd", "2b", 0, 0, 0.5], ["Cd", "2c", 0, 0.5, 0.25], ["Zn", "2d", 0, 0.5, 0.75], ["Te", "8g", 0.2345, 0.2593, 0.8711]], "relaxed_in": "r²SCAN+rVV10", "starting_structure": "a calculated one from the Open Quantum Materials Database"}, "values": {"host_band_gap_eV": 2.14, "stable_charges": [2, 0, -2], "transition_levels": [{"charges": "+2/0", "above_valence_band_eV": 1.03, "below_conduction_band_eV": 1.11}, {"charges": "0/-2", "above_valence_band_eV": 2.06, "below_conduction_band_eV": 0.08}]}, "ground_state": {"method": "r²SCAN+rVV10", "program": "our DFT code", "energy_above_hull_meV_per_atom": 8, "magnetic_order": "none"}, "notes_on_the_results": {"notes": ["VASP then ran HSE06 on five of the defect's structures and on the perfect cell, with the atoms held. Those are the states that were stable in r²SCAN or might become so, and the hybrid hasn't tested any other charge. The valence-band top is the perfect cell's highest level, moved by r²SCAN's step from its k-point to the true top, and the gap of 2.1 eV is HSE06's by our DFT code. These values leave out spin–orbit coupling, which narrows the ground state's gap by 0.26 eV.", "As the Fermi level rises through the gap, the defect's charge goes from +2 to 0, then −2. (+2/0) lies 1.03 eV above the valence-band top and 1.11 eV below the conduction-band bottom. It takes more than one electron at once (negative U), and there the charge +1 lies 0.46 eV higher. (0/−2) lies 2.06 eV above the valence-band top and 0.08 eV below the conduction-band bottom. It takes more than one electron at once (negative U), and there the charge −1 lies 0.19 eV higher.", "Counting from the valence-band top, the study from r²SCAN+rVV10's energies, in the same gap, has (+2/0) at 0.83 eV; (0/−2) at 1.93 eV.", "At a charge of +2, its nearest Zn (at first 2.64 Å away) moves about 0.7 Å outwards, its nearest Mg (at first 2.77 Å away) moves about 0.6 Å outwards, and its 2 nearest Cd (at first 2.82 Å away) move about 0.65 Å outwards. At a charge of 0, its nearest Zn (at first 2.64 Å away) moves about 0.7 Å outwards, its nearest Mg (at first 2.77 Å away) moves about 0.35 Å inwards, and its 2 nearest Cd (at first 2.82 Å away) move about 0.8 Å inwards. At a charge of −2, one Cd atom nearby moves 1.6 Å towards the site, and then has 1 Zn at 2.61 Å, 2 Te at 3.09 to 3.14 Å and 1 Cd at 3.23 Å, while one other Cd atom moves 1.1 Å towards the site.", "That near the conduction-band bottom, and at so high a charge, (0/−2) may not lie in the gap at all, given the error of the correction for the cell's size."]}, "run_times": {"this_property": ["Our DFT code, r²SCAN single point, 2 runs (8 atoms): 14 s (128 k-points) and 20 s (32 k-points) on 4 vCPUs.", "Our DFT code, r²SCAN single point with band energies (8 atoms, 32 k-points, bands at 49 k-points): 5 s on 16 vCPUs (AMD EPYC).", "Our DFT code, r²SCAN single point with band energies, 2 runs (8 atoms): 6 s (75 k-points, bands at 4 k-points) and 12 s (32 k-points, bands at 13 k-points) on 4 vCPUs.", "Our DFT code, HSE06 single point with band energies (8 atoms, 32 k-points, bands at 1 k-point): 43 s on 16 vCPUs (Intel Xeon).", "Our DFT code, r²SCAN DFPT Γ-point phonons, permittivity and Born charges with their ground state (8 atoms, 75 k-points, 7×7×7 k-mesh for the density and further k-points of its own for the field's response): 3.4 min on 4 vCPUs (Intel Xeon 6975P-C).", "pydefect, finite-size charge corrections, 18 runs: 1 to 3 s each on 4 vCPUs, summing to 36 s.", "Its runs, timed or not, include those on the perfect crystal, and the semilocal search for the defect's structures."]}}